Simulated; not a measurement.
{"formula": "Ir3Si5", "space_group": "P2_1/c", "property": "point defect", "of": {"defect": "B on Si's site", "site": ["Si", "4e", 0.2587, 0.5123, 0.7052]}, "method": {"name": "r²SCAN supercell at one k-point, searched from several starting structures in PBEsol, corrected for its size, and set against HSE06's band edges", "program": "VASP 6.6.1, with our DFT code for the band edges and the permittivity, and pydefect 0.10.1 for the correction", "known_error": "Twenty-four acceptors' levels were 0.26 eV from measured ones on average, and mostly too deep; formation energies were 0.5 eV off for Schottky and Frenkel pairs, nearly all in halides, and a like calculation of neutral oxygen vacancies was 0.8 eV off."}, "notes": ["This method can miss carriers that trap themselves on low-spin Co in its oxides, so it may miss one on Ir here, and a shallow level may in truth be deep.", "Only the nearest neighbours are listed, so longer bonds may be left out.", "The remaining notes are on the crystal's structure and ground state.", "In an intermetallic compound, boride, carbide or silicide of a transition metal, the gap in r²SCAN can be too wide as well as too narrow."], "values": {"host_band_gap_eV": 1.5, "stable_charges": [0, -1], "transition_levels": [{"charges": "0/-1", "above_valence_band_eV": 0.01, "below_conduction_band_eV": 1.49, "kind": "shallow acceptor"}], "formation_energy_with_fermi_level_at_valence_band_top_eV": {"0": 1.51, "-1": 1.53}, "formation_energy_with_fermi_level_in_mid_gap_eV": 0.78, "growth_for_these_energies": {"favours_the_defect": "most", "chemical_potentials_from_elements_at_0_K_eV": {"B": 0.0, "Si": -0.38}, "in_equilibrium_with": ["elemental B", "solid Ir₃Si₄ from the Materials Project"]}}, "structure": {"cell": {"a": 6.427, "b": 14.223, "c": 11.563, "beta": 116.51}, "sites": [["Ir", "4e", 0.0491, 0.2475, 0.2557], ["Ir", "4e", 0.0801, 0.5432, 0.2725], ["Ir", "4e", 0.2332, 0.6642, 0.9941], ["Ir", "4e", 0.236, 0.6662, 0.6329], ["Ir", "4e", 0.4283, 0.0983, 0.1111], ["Ir", "4e", 0.4324, 0.0933, 0.6033], ["Si", "4e", 0.0482, 0.1495, 0.0912], ["Si", "4e", 0.0732, 0.1573, 0.4316], ["Si", "4e", 0.1339, 0.1094, 0.6716], ["Si", "4e", 0.1387, 0.1133, 0.8912], ["Si", "4e", 0.2569, 0.5105, 0.924], ["Si", "4e", 0.2587, 0.5123, 0.7052], ["Si", "4e", 0.328, 0.5566, 0.165], ["Si", "4e", 0.3507, 0.5627, 0.5086], ["Si", "4e", 0.3827, 0.7482, 0.8562], ["Si", "4e", 0.4473, 0.2197, 0.3066]], "relaxed_in": "r²SCAN", "starting_structure": "a calculated one from the Materials Project"}, "ground_state": {"method": "r²SCAN", "program": "our DFT code", "energy_above_hull_meV_per_atom": 0, "magnetic_order": "none"}, "notes_on_the_results": {"notes": ["Charges from +1 to −1 were calculated, in a supercell of 128 atoms whose images lie 11.6 Å apart. There, at one mean-value k-point, away from Γ, VASP relaxed eight defect structures with PBEsol, and then, with r²SCAN, the best at each charge that the defect held. A relaxation stops, often at its first step in the second functional, once it is predicted to gain under 4 meV more in the first or 8 meV in the second, and that gain is counted. One that runs out of steps may have up to 50 meV left. The size correction (after Kumagai and Oba) uses a static permittivity of 29 to 33 by axis. Of three sites it is on the one that is lowest at a charge of −1, by 0.45 and 0.47 eV in PBEsol. Its other charges were started only there, and on another site its levels may differ. Of the ten sites that Si has, only three were calculated.", "Aligned by the mean electrostatic potential, HSE06's valence-band top lies 0.29 eV below r²SCAN's, and its conduction-band bottom 0.11 eV above r²SCAN's, whose gap is 1.10 eV with the supercell's settings. These values leave out spin–orbit coupling, which narrows the ground state's gap by 0.06 eV. Unless it is said below, a deep level stays put while those edges move, so its depth changes by that edge's shift.", "The level (0/−1) is shallow: no deeper state of its hole was found by a search that began in PBEsol, and a hydrogen-like model with a calculated band mass of 0.96 free-electron masses binds it by roughly 0.013 eV.", "At a charge of −1, it has 4 Ir at 2.20 to 2.45 Å and 5 Si at 2.38 to 2.67 Å, where Si had 4 Ir at 2.32 to 2.50 Å and 5 Si at 2.54 to 2.70 Å."]}, "run_times": {"this_property": ["Our DFT code, r²SCAN single point (64 atoms, 12 k-points): 14 s on 16 vCPUs (AMD EPYC).", "Our DFT code, HSE06 single point with band energies (64 atoms, 6 k-points, bands at 3 k-points): 5.0 min on 32 vCPUs (AMD EPYC).", "Our DFT code, r²SCAN single point with band energies (64 atoms, 24 k-points, bands at 4 k-points): 25 s on 16 vCPUs (AMD EPYC).", "Our DFT code, r²SCAN DFPT Γ-point phonons, permittivity and Born charges with their ground state (64 atoms, 36 k-points, further k-points of its own for the field's response): 37 min on 16 vCPUs (AMD EPYC).", "pydefect, finite-size charge corrections, 7 runs: 2 to 3 s each on 4 vCPUs (AMD EPYC), summing to 16 s.", "Its runs, timed or not, include those on the perfect crystal, and any on an element, but not those behind its hull of competing phases."]}}